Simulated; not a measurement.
{"formula": "CoNi5Pt6", "space_group": "Immm", "property": "magnetocrystalline anisotropy and orbital moments", "method": {"name": "r²SCAN with spin–orbit coupling, in the projected form, by second variation, summed by tetrahedra", "program": "dft", "known_error": "On 20 ferromagnetic metals in our tests, given their measured structures and orders, it had the measured easy direction for 16 and the anisotropy constant within a factor of two for 10, but another order can reverse its sign. r²SCAN has no unique form for spins that can tilt. On 60 random magnets with small cells, in the DFT code but with smearing, older PAW data and coarser k-meshes, the spin–orbit part in its multicollinear form, which we trust less, differed from the projected form's by a median of 21%, and had the other sign for 6. In the projected form, second variation came within 10% of self-consistent runs for 56 of the 58 of those that had both."}, "notes": ["The anisotropy field is 2K/M, the magnetic hardness is √(K/μ₀M²), and the bound on the energy product is for a coercivity as large as that field.", "The anisotropy is for 0 K, and includes the dipolar energy. We haven't tested the orbital moments against measurements.", "An element's sites are numbered as they come in the structure.", "The remaining notes are on the crystal's structure and ground state.", "r²SCAN can give a metal moments that are too large, or that the real one lacks, and can choose the wrong order."], "caution": "Some of these results are doubtful; see the notes after them.", "structure": {"cell": {"a": 3.827, "b": 7.194, "c": 11.484}, "sites": [["Co", "2a", 0, 0, 0], ["Ni", "2d", 0.5, 0, 0.5], ["Ni", "4i", 0, 0, 0.3326], ["Ni", "4j", 0.5, 0, 0.1631], ["Pt", "4h", 0, 0.2469, 0.5], ["Pt", "8l", 0, 0.2514, 0.1671]], "relaxed_in": "r²SCAN", "starting_structure": "a calculated one from the Alexandria database"}, "values": {"anisotropy_constant_MJ_per_m3": 0.31, "anisotropy_energy_meV_per_magnetic_atom": 0.05, "easy_axis": "b", "hard_axis": "a", "direction_is_clear_of_the_k_point_error": true, "anisotropy_field_T": 1.1, "magnetic_hardness_parameter": 0.93, "bound_on_the_energy_product_kJ_per_m3": 89, "spin_magnetisation_T": 0.67, "orbital_moments_μB": {"spins along b": {"Co": 0.071, "Ni1": 0.054, "Ni2": 0.049, "Ni3": 0.037, "Pt1": 0.089, "Pt2": 0.09}, "spins along c": {"Co": 0.078, "Ni1": 0.019, "Ni2": 0.014, "Ni3": 0.014, "Pt1": 0.118, "Pt2": 0.114}}}, "ground_state": {"method": "r²SCAN", "program": "dft", "energy_above_hull_meV_per_atom": 0, "magnetic_order": "ferromagnetic"}, "notes_on_the_results": {"notes": ["Spin–orbit coupling is added to the collinear state by second variation. In r²SCAN the spin moments within atomic spheres are Co 2.28, Ni1 0.98, Ni2 0.98, Ni3 0.98, Pt1 0.41, Pt2 0.41 μB. The magnetic atoms are taken to be those of Co, Ni1, Ni2 and Ni3.", "The easiest direction is b. Spins along c cost 0.050 meV per magnetic atom more, and along a, the hardest, 0.096. The barrier between the first two is K = 0.306 MJ/m³, to within about 0.105 from the k-points and how they are summed.", "In meV per magnetic atom, the energy along c less that along b is made of +0.040 from spin–orbit coupling in second variation with smearing, +0.013 from removing the smearing and −0.003 from the dipolar fields between the atoms (without a sample's shape). Half the change in each element's spin–orbit energy is Co −0.079, Ni +0.407, Pt −0.280. That splits what two elements cause together equally between them, and would add up to the first part if second order were exact.", "Orbital moments are means over a site's atoms, projected on orthogonalised (Löwdin) atomic orbitals, in second variation, and positive where parallel to the atom's spin.", "The elements' parts nearly cancel, so second variation may be far off a self-consistent result.", "The dipolar part is summed over the spin density of the run without spin–orbit coupling. It leaves out each atom's field on itself, taking an atom to be all the points that lie nearest to it. With touching spheres as the atoms, it would be −0.002 meV per magnetic atom, in place of −0.003.", "In its projected form, r²SCAN sees the spin density only along the direction that is being tested, so a tilt of the spins away from that direction has no exchange field.", "The finest k-mesh has 9,720 points. The directions' energies are summed on it by tetrahedra, which have no smearing but converge more slowly with the k-mesh. The density, the spin and orbital moments and the elements' shares have a Gaussian smearing of 0.1 eV. The PAW data and the cutoff, of 627 eV, are the defaults of the DFT code."]}, "run_times": {"this_property": ["r²SCAN single point (12 atoms, 360 k-points, spin-polarised): 62 s on 8 vCPUs (Intel Xeon).", "NumPy and SciPy, dipolar sum over the spin density: 6 s on 8 vCPUs (Intel Xeon).", "r²SCAN single point with force-theorem magnetic anisotropy, continued from the converged state, 2 runs (12 atoms, 360 k-points, spin-polarised): 9.4 min (2,880-point k-mesh for the non-self-consistent bands) and 18 min (9,720-point k-mesh for the non-self-consistent bands) on 8 vCPUs (Intel Xeon).", "Together these used 3.7 vCPU-hours."]}}